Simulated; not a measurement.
{"formula": "CoFe2O4", "space_group": "Imma", "property": "relaxed structure and ground state", "method": {"name": "r²SCAN", "program": "VASP 6.6.1", "in_general": "The crystal is relaxed with density functional theory in VASP, a plane-wave PAW code, using r²SCAN, a meta-GGA functional, with spin. DFT starts from a learned potential's guess (PET-MAD or PET-OMat) where that lies near the starting structure, and from the starting structure too where the guess goes far. A few collinear magnetic orders are tried wherever a moment survives, and the relaxation keeps the starting symmetry unless such an order lowers it. All this is at 0 K, for perfectly ordered crystals, without zero-point energy, spin–orbit coupling, a Hubbard U or long-range dispersion forces. VASP gives the energies, forces and stresses, and our own optimiser moves the atoms and the cell, with the stress corrected for the finite cutoff.", "caveats": ["The ground state's runs didn't search the filling of the open d or f shell, so a state of lower energy, perhaps with a gap, may have been missed.", "The real crystal is a cubic spinel that is mostly inverse, with Co and Fe mixed on the octahedral sites. This is an ordered model of the wholly inverse one, in Imma, whose a and b axes lie at 45° to the cube's."]}, "structure": {"cell": {"a": 5.903, "b": 5.867, "c": 8.365}, "sites": [["Co", "4a", 0, 0, 0], ["Fe", "4c", 0.25, 0.25, 0.25], ["Fe", "4e", 0, 0.25, 0.6213], ["O", "8h", 0, 0.0138, 0.2501], ["O", "8i", 0.2416, 0.25, 0.0087]], "relaxed_in": "r²SCAN", "starting_structure": "a guess, made by putting its elements into the structure of NiFe2O4 from the Materials Project", "before_relaxation": {"space_group": "Imma", "cell": {"a": 5.936, "b": 5.939, "c": 8.341}, "sites": [["Co", "4a", 0, 0, 0], ["Fe", "4c", 0.25, 0.25, 0.25], ["Fe", "4e", 0, 0.25, 0.6225], ["O", "8h", 0, 0.0135, 0.2477], ["O", "8i", 0.2404, 0.25, 0.0084]]}}, "values": {"volume_Å3_per_atom": 10.35, "density_g_per_cm3": 5.38, "formation_energy_eV_per_atom": -1.577, "cohesive_energy_eV_per_atom": 5.18, "band_gap_eV": 0.0, "magnetic_order": "ferrimagnetic", "net_spin_moment_μB_per_formula_unit": 3.0, "largest_atomic_spin_moment_μB": 3.81}, "notes_on_the_results": {"notes": ["Relaxed CoFe₂O₄: space group Imma, 14 atoms in the primitive cell, 10.35 Å³ per atom, 5.38 g/cm³", "Neighbours: Co has 6 O (4 at 2.05 and 2 at 2.09 Å) [CoO₆ octahedron, angles 86 to 94°]. Fe1 has 6 O at 2.02 Å [FeO₆ octahedron, angles 86 to 94°]. Fe2 has 4 O (2 at 1.87 and 2 at 1.89 Å) [FeO₄ tetrahedron]. O1 has 3 Fe (1 at 1.89 and 2 at 2.02 Å) and 1 Co at 2.09 Å. O2 has 2 Fe at 1.87 and 2.02 Å and 2 Co at 2.05 Å. The shortest Co–Co distance is 2.93 Å, Co–Fe 2.95 Å and Fe–Fe 2.95 Å.", "Formation energy: −1.577 eV per atom, from ferromagnetic fcc Co (space group Fm-3m, lower in r²SCAN than its usual form), ferromagnetic bcc Fe (space group Im-3m) and O₂ molecules.", "Magnetism: undecided, since the lowest states are too close to rank with confidence. One has opposed spins and no net moment, and the results here are for another, which is ferrimagnetic, with a net moment of 3.00 μB per formula unit (μ₀M = 0.483 T). Spins are parallel out to 2.95 Å, and opposed in all of the Fe1–Fe2 pairs at 3.44 Å and in all of the Co–Fe2 pairs at 3.45 Å. The moments within atomic spheres, whose radii are about 0.4 of each atom's shortest bond and so grow with it, are Co 2.51, Fe1 3.81, Fe2 −3.54, O1 0.09, O2 0.05 μB.", "This is the lowest state found from 20 collinear starts. On the structure relaxed from parallel spins, rougher runs with fewer k-points give the states these energies in meV per Co or Fe atom, by the share of pairs that are opposed: this order (none of Co–Co at 2.96 Å, none of Co–Fe1 at 2.98 Å, all of Fe1–Fe2 at 3.47 Å and all of Co–Fe2 at 3.51 Å), −264; all of Co–Co at 2.96 Å, half of Co–Fe1 at 2.98 Å, all of Fe1–Fe2 at 3.47 Å and half of Co–Fe2 at 3.51 Å, −262; none of Co–Co at 2.96 Å, half of Co–Fe1 at 2.98 Å, half of Fe1–Fe2 at 3.47 Å and all of Co–Fe2 at 3.51 Å, −227; Co opposed to Fe (none of Co–Co at 2.96 Å, all of Co–Fe1 at 2.98 Å, none of Fe1–Fe2 at 3.47 Å and all of Co–Fe2 at 3.51 Å), −106; parallel, 0. With each relaxed and with the full k-points, this state lies 285 meV per Co or Fe atom below parallel spins. The list leaves out further states, from −214 up.", "Band gap (r²SCAN): none, or under 0.05 eV, as the valence and conduction bands touch or nearly do. The density of states at the Fermi level, averaged over about 0.1 eV, is 0.02 per eV per atom. Its spin polarisation is 100%, in favour of the minority spin. It is a half-metal: the majority spin has a gap of 1.55 eV, with the Fermi level 0.58 eV above the gap's lower edge."]}, "run_times": {"this_calculation": ["The learned potential PET-OMat, first guess at the structure, which DFT may not use (14 atoms): 10 s on 4 vCPUs (Intel Xeon).", "VASP, r²SCAN single point, 9 runs (14 atoms, light settings): from 6.8 min (3×3×3 k-mesh, spin-polarised) to 58 min (108 k-points, spin-polarised) on 4 vCPUs, summing to 2.3 h.", "VASP, r²SCAN single point, 14 runs (spin-polarised): from 4.7 min (14 atoms, 108 k-points, light settings) to 45 min (28 atoms, 54 k-points, light settings) on 16 vCPUs, summing to 2.7 h.", "The learned potential PET-OMat, finite-difference Hessian to precondition DFT's relaxation, 3 runs (14 atoms): 9 to 12 s each on 4 vCPUs (Intel Xeon), summing to 31 s.", "VASP, r²SCAN relaxation, 3 runs (14 atoms, spin-polarised): from 23 min (5×5×5 k-mesh, 6 steps) to 37 min (5×5×5 k-mesh, 7 steps) on 16 vCPUs (AMD EPYC), summing to 92 min.", "VASP, r²SCAN single point with band energies (14 atoms, 300 k-points, bands at 588 k-points, spin-polarised): 92 min on 16 vCPUs (AMD EPYC).", "Together these used 102 vCPU-hours."]}}